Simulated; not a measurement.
{"formula": "Ba5As4", "space_group": "Cmce", "property": "electric field gradients and quadrupole couplings", "method": {"name": "r²SCAN+rVV10", "program": "dft", "known_error": "In our tests on 74 crystals, 83 quadrupole couplings of various elements lay typically 10% from the measured ones, and within 25% four times in five, though small ones can be far off."}, "notes": ["The gradients are for atoms at rest. Vzz is the tensor's principal value of largest size. A coupling is the size of eQVzz/h, for the isotope's tabulated quadrupole moment Q (Stone, IAEA, INDC(NDS)-0833, 2021). A site's number counts its element's sites in the structure's order."], "caution": "The crystal's structure or ground state is in some doubt; see the notes after the results.", "structure": {"cell": {"a": 16.849, "b": 8.544, "c": 8.618}, "sites": [["Ba", "4a", 0, 0, 0], ["Ba", "16g", 0.1469, 0.1689, 0.3357], ["As", "8d", 0.198, 0, 0], ["As", "8f", 0, 0.1051, 0.6042]], "relaxed_in": "r²SCAN+rVV10", "starting_structure": "a calculated one from the Open Quantum Materials Database"}, "values": {"sites": {"Ba1": {"Vzz_1e21_V_per_m2": -11.1, "asymmetry": 0.16, "isotope": "137Ba", "quadrupole_coupling_size_MHz": 63.3, "highest_NQR_line_MHz": 31.8}, "Ba2": {"Vzz_1e21_V_per_m2": -12.0, "asymmetry": 0.21, "isotope": "137Ba", "quadrupole_coupling_size_MHz": 68.4, "highest_NQR_line_MHz": 34.5}, "As1": {"Vzz_1e21_V_per_m2": 1.57, "asymmetry": 0.36, "Vzz_axis": "at 36° to its shortest bond (to Ba)", "isotope": "75As", "quadrupole_coupling_size_MHz": 11.8, "highest_NQR_line_MHz": 6.02}, "As2": {"Vzz_1e21_V_per_m2": 30.5, "asymmetry": 0.04, "Vzz_axis": "towards a neighbouring As", "isotope": "75As", "quadrupole_coupling_size_MHz": 229, "highest_NQR_line_MHz": 115}}}, "ground_state": {"method": "r²SCAN+rVV10", "program": "dft", "energy_above_hull_meV_per_atom": 0, "magnetic_order": "none"}, "notes_on_the_results": {"notes": ["By Löwdin's projections, As1's p orbital along the axis of Vzz holds 1.33 electrons, and the two across it 1.34 each on average; As2's p orbital along the axis of Vzz holds 0.94 electrons, and the two across it 1.43 each on average. These counts move charge from anions to cations, so they compare only between sites with like neighbours, and to about 0.03 electron. In our tests such counts followed large changes of a gradient, but not always those of about 10%.", "The remaining notes are on the crystal's structure and ground state.", "At its size, the gap in r²SCAN+rVV10 is typically 20 to 40% too narrow, by our tests, and can be under half the real one."]}, "run_times": {"this_property": ["r²SCAN+rVV10 single point with electric field gradients (18 atoms, 72 k-points): 13 s on 16 vCPUs (AMD EPYC).", "r²SCAN+rVV10 single point (18 atoms, 72 k-points): 19 s on 16 vCPUs (AMD EPYC).", "Together these used 8.5 vCPU-minutes."]}}